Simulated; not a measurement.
{"formula": "Rb2Sc2PaSe6", "space_group": "C2/m", "property": "magnetic ground state among collinear orders", "method": {"name": "r²SCAN+rVV10", "program": "dft", "known_error": "On compounds of Ce, Yb and the actinides in our tests, it told rightly whether a magnet has a net moment or is an antiferromagnet in 29 of 41, and gave moments to 30 of 43 that have no magnetic order. Its competing phases and elements may have used any of our builds. Put on one zero, their energies agreed within 0.13 meV per atom in nine of ten, but about one magnetic run in fifty ended in another state."}, "notes": ["The moments are spins alone, and a site's is that within a sphere whose radius is about 0.4 of its atom's shortest bond.", "The values with spin–orbit coupling rest on a further run, with no atom moved and the spins started along c. All the others leave it out.", "Few compounds of Pa have been made, so a missing competing phase is likelier than usual.", "A partly filled 5f shell has several states in r²SCAN, and a calculation can end in one that is up to 0.1 eV per atom above the lowest, with another gap and another ranking of the magnetic orders.", "The moments on protactinium are the spins alone, without the orbital moment, which opposes the spin and is usually as large or larger. The real moments on protactinium, and their order, may be quite different, or they may vanish.", "r²SCAN puts the filled 5f levels of protactinium too high and the empty ones too low, so the real gap may be much wider than r²SCAN's.", "With spin–orbit coupling a gap in r²SCAN+rVV10 is usually too narrow, so it needn't be nearer the real one than the gap without."], "caution": "Some of these results are doubtful; see the notes after them.", "values": {"magnetic_order": "ferromagnetic", "kind_of_order_is_decided_in_this_method": false, "net_moment_μB_per_formula_unit": 1.0, "magnetisation_T": 0.035, "site_moments_μB": {"Pa": 0.95}, "with_spin_orbit": {"sizes_of_spin_moments_μB": {"Pa": 0.86}, "net_spin_moment_μB_per_formula_unit": 0.93}, "without_it_on_the_same_k_points": {"sizes_of_spin_moments_μB": {"Pa": 0.95}, "net_spin_moment_μB_per_formula_unit": 1.0}, "list_of_orders": [{"order": "parallel spins", "energy_meV_per_magnetic_atom": 0}, {"order": "spins opposed in none of the Pa–Pa pairs at 6.93 Å, none at 6.97 Å and all at 8.37 Å", "energy_meV_per_magnetic_atom": 0.0}, {"order": "spins opposed in all of the Pa–Pa pairs at 6.93 Å, half at 6.97 Å and none at 8.37 Å", "energy_meV_per_magnetic_atom": 2.9}, {"order": "spins opposed in all of the Pa–Pa pairs at 6.93 Å, half at 6.97 Å and all at 8.37 Å", "energy_meV_per_magnetic_atom": 2.9}]}, "structure": {"cell": {"a": 6.933, "b": 12.086, "c": 8.367, "beta": 105.8}, "sites": [["Rb", "4g", 0, 0.1642, 0], ["Sc", "4h", 0, 0.3331, 0.5], ["Pa", "2c", 0, 0, 0.5], ["Se", "4i", 0.2857, 0, 0.3103], ["Se", "8j", 0.2349, 0.1727, 0.6892]], "relaxed_in": "r²SCAN+rVV10", "starting_structure": "a calculated one from the Alexandria database"}, "ground_state": {"method": "r²SCAN+rVV10", "program": "dft", "energy_above_hull_meV_per_atom": 0}, "notes_on_the_results": {"notes": ["By their coarse meshes of k-points, the list's energies can be several meV off.", "The magnetic order is undecided, since the lowest states are too close to rank with confidence. One of them has opposed spins and no net moment, and the values are for another.", "This is the lowest state found from eight collinear starts. The list's distances and energies, per Pa, are from rougher runs with fewer k-points, on the structure relaxed from parallel spins. With the full k-points, and relaxed only where that promised a gain, the best other state lies within 0.1 meV per Pa of it. The list leaves out further states, from +3.1 up."]}}